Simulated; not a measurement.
{"formula": "K2ZnGe2O6", "space_group": "C222_1", "property": "Pockels effect", "method": {"name": "r²SCAN perturbation theory for χ⁽²⁾, the Raman tensors, the Born charges and the vibrations at Γ, in a clamped cell at 0 K and at low optical frequency", "program": "The DFT code, with our own scripts for combining those by Veithen, Gonze and Ghosez's formula", "known_error": "The error of these figures isn't known, since our tests against measurement counted no such run."}, "notes": ["r²SCAN can make the gap of an oxide of Zn far too narrow and the electrons' response too large, as in our tests it made ZnO's d₃₃ three times what Zu et al. (arXiv:2304.14532) measured.", "The remaining notes are on the crystal's structure and ground state.", "The gap in r²SCAN is typically 20 to 30% too narrow, by our tests."], "structure": {"cell": {"a": 6.376, "b": 9.806, "c": 10.825}, "sites": [["K", "8c", 0.111, 0.1739, 0.0764], ["Zn", "4b", 0, 0.7989, 0.25], ["Ge", "8c", 0.1596, 0.4907, 0.8606], ["O", "4a", 0.5057, 0, 0], ["O", "4b", 0, 0.426, 0.25], ["O", "8c", 0.1199, 0.0918, 0.6178], ["O", "8c", 0.2121, 0.3232, 0.8224]], "relaxed_in": "r²SCAN", "starting_structure": "a calculated one from the Materials Project"}, "values": {"largest_r_pm_per_V": null, "largest_n3r_pm_per_V": null, "largest_n3r_over_the_permittivity_along_the_field_pm_per_V": null}, "ground_state": {"method": "r²SCAN", "program": "dft", "energy_above_hull_meV_per_atom": 0, "magnetic_order": "none"}, "notes_on_the_results": {"notes": ["This run failed a check, so its figures are only in these notes, as calculated, and aren't given as values. The polar vibrations' springs are so weak, above all that of the one at 29 cm⁻¹, that an error of 0.06 eV/Å² in the force constants could change the result by more than a quarter. That vibration's kinetic energy is 37% O, 30% Ge, 19% K and 14% Zn.", "The electrons' response keeps r²SCAN's own gap, which is about 3.6 eV on its k-mesh, though a mesh can miss the band edges. The cell is clamped, as above its acoustic resonances, so the part that a piezoelectric strain adds is left out.", "r in pm/V, with its electrons' and its ions' parts in brackets, and x, y and z along a, b and c: r₆₃ = −1.51 (+0.03, −1.54), r₄₁ = −0.37 (+0.03, −0.40), r₅₂ = +0.09 (+0.03, +0.06), and symmetry gives the rest.", "The largest coefficient for any polarisation of the light and direction of the field is 1.51 pm/V, for light polarised at θ = 90° from z and φ = 45° from x, and a field along c. The clamped permittivity along that field is 12.8.", "Of that coefficient, taken as positive, the electrons give −0.03 pm/V and the ions +1.54. The ions' largest part comes from the vibration at 29 cm⁻¹ (+1.22 pm/V, with its kinetic energy 37% on O, 30% on Ge, 19% on K and 14% on Zn). With the force constants stiffer by an assumed error of 0.06 eV/Å², the largest r would be about 0.99 pm/V. With them as much softer, it could change far more.", "The electrons' refractive index n at low frequency is 1.655 for light polarised along a, 1.685 along b and 1.686 along c. A field E changes the refractive index n by −n³rE/2.", "The product n³r reaches 7.01 pm/V, for about the same light and field as r.", "The ratio of n³r to the clamped permittivity along the field reaches 0.55 pm/V, for about the same light and field as r."]}, "run_times": {"this_property": ["r²SCAN DFPT Raman tensors and χ⁽²⁾ with their ground state (22 atoms, 18 k-points, 75-point k-mesh for the density and further k-points of its own for the field's response): 2.4 min on 16 vCPUs (AMD EPYC).", "r²SCAN DFPT Γ-point phonons, permittivity and Born charges with their ground state (22 atoms, 32 k-points, further k-points of its own for the field's response): 3.9 min on 4 vCPUs (Intel Xeon 6975P-C).", "Together these used 54 vCPU-minutes."]}}